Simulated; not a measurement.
{"formula": "Na4ScSbO6", "space_group": "C2", "property": "lattice thermal conductivity", "of": {"temperature_K": 600}, "method": {"name": "the phonons' Boltzmann equation with three-phonon, four-phonon and isotope scattering, and wave-like tunnelling between branches, on forces from r²SCAN", "program": "The DFT code, phono3py 4.13 and FourPhonon 1.3, with our own scripts for the force constants", "known_error": "In our test of r²SCAN near 300 K on 7 crystals with such strongly damped phonons, it was typically a factor of 1.4 from the measured value, and mostly too low."}, "notes": ["The crystal is taken as perfectly ordered, and any mixing of its elements on one kind of site, as in a solid solution, would usually lower the conductivity, and greatly if their masses differ widely.", "The conductivity is a mean over directions, for the perfect lattice as it is at 0 K, whether or not that survives to this temperature.", "The force constants were fitted to the forces in 142 randomly displaced supercells, with Born charges found by perturbation theory with r²SCAN.", "The strongest bonds set the cubic forces' share, which says little of a loosely held atom.", "The carriers' medians are weighted by the heat that each mode carries, and that of the free path needn't be the product of the other two. These medians follow whichever modes still carry the heat, so more scattering can raise them.", "Branches are counted from the lowest at each wavevector.", "The phonons' mesh has 810 wavevectors, and a listed mode's share of the heat is that of all its equivalent wavevectors together. The modes nearest Γ also stand for the longer waves that the mesh misses, so their shares, and those of the lowest frequencies, depend on the mesh. The four-phonon rates are sampled at random, so the lifetime and share of a mode that is scattered mostly that way can be far off.", "Tunnelling between branches is in the conductivity, and is left out of the shares of the heat and of the medians.", "An element's sites are numbered in the order in which the structure lists them.", "Wavevectors q are in the reciprocal axes of the conventional cell.", "The values leave out spin–orbit coupling.", "The remaining notes are on the crystal's structure and ground state.", "The gap in r²SCAN is typically 20 to 30% too narrow, by our tests."], "caution": "Some of these results are doubtful; see the notes after them.", "structure": {"cell": {"a": 5.516, "b": 9.53, "c": 5.729, "beta": 109.2}, "sites": [["Na", "2a", 0, 0, 0], ["Na", "2a", 0, 0.3165, 0], ["Na", "2a", 0, 0.657, 0], ["Na", "2b", 0, 0.1584, 0.5], ["Sc", "2b", 0, 0.8258, 0.5], ["Sb", "2b", 0, 0.491, 0.5], ["O", "4c", 0.2008, 0.6503, 0.7102], ["O", "4c", 0.2313, 0.4771, 0.2928], ["O", "4c", 0.2444, 0.3474, 0.7105]], "relaxed_in": "r²SCAN", "starting_structure": "a guess, made by putting other elements into another crystal's structure, and relaxing or resizing it with learned potentials"}, "values": {"conductivity_W_per_m_K": 2.5, "conductivity_by_axis_W_per_m_K": {"a": 2.9, "b": 2.7, "c": 2.1}, "principal_conductivities_W_per_m_K": [2.1, 2.7, 2.9], "isotopically_pure_conductivity_W_per_m_K": 2.5, "conductivity_in_100_nm_grains_W_per_m_K": 2.1, "conductivity_by_axis_within_one_100_nm_grain_W_per_m_K": {"a": 2.4, "b": 2.3, "c": 1.8}, "frequency_below_which_heat_is_carried_in_100_nm_grains_cm-1": {"50%": 84, "90%": 280}, "percent_of_heat_by_the_lowest_three_branches_in_100_nm_grains": 73, "lattice_thermal_diffusivity_mm2_per_s": 0.77, "isochoric_heat_capacity_MJ_per_m3_K": 3.29, "heat_carriers": {"median_free_path_nm": 13, "median_speed_km_per_s": 3.9, "median_lifetime_ps": 3.1, "percent_of_heat_capacity_that_carries_half_the_heat": 0.49}, "frequency_below_which_heat_is_carried_cm-1": {"50%": 71, "90%": 255}, "percent_of_heat_by_frequency_cm-1": {"0 to 50": 29, "50 to 100": 39, "100 to 150": 13, "150 to 200": 4, "200 to 250": 3, "250 to 300": 3, "300 to 350": 1, "350 to 400": 1, "400 to 450": 1, "over 450": 5}, "percent_of_heat_by_branch": {"1": 15, "2": 37, "3": 27, "4": 3, "5": 1, "6": 1, "7 to 36": 17}, "modes_that_carry_the_most_heat": [{"branch": 3, "at": "q = (1/9, 0, 0)", "equivalent_wavevectors": 2, "frequency_cm-1": 49, "speed_km_per_s": 6.9, "lifetime_ps": 17, "percent_of_heat": 5.2}, {"branch": 2, "at": "q = (0, 1/5, 1/9)", "equivalent_wavevectors": 4, "frequency_cm-1": 42, "speed_km_per_s": 4.3, "lifetime_ps": 17, "percent_of_heat": 3.4}, {"branch": 2, "at": "q = (1/9, 1/5, 0)", "equivalent_wavevectors": 4, "frequency_cm-1": 43, "speed_km_per_s": 4.2, "lifetime_ps": 16, "percent_of_heat": 3.2}, {"branch": 3, "at": "q = (0, 0, 1/9)", "equivalent_wavevectors": 2, "frequency_cm-1": 43, "speed_km_per_s": 6.1, "lifetime_ps": 14, "percent_of_heat": 3.1}, {"branch": 3, "at": "q = (0, 1/5, 0)", "equivalent_wavevectors": 2, "frequency_cm-1": 51, "speed_km_per_s": 7.1, "lifetime_ps": 8.5, "percent_of_heat": 2.9}, {"branch": 3, "at": "q = (1/9, 1/5, −1/9)", "equivalent_wavevectors": 4, "frequency_cm-1": 71, "speed_km_per_s": 6.6, "lifetime_ps": 5.9, "percent_of_heat": 2.8}, {"branch": 2, "at": "q = (0, 1/5, 0)", "equivalent_wavevectors": 2, "frequency_cm-1": 30, "speed_km_per_s": 4.2, "lifetime_ps": 18, "percent_of_heat": 2.2}, {"branch": 2, "at": "q = (1/9, 0, −1/9)", "equivalent_wavevectors": 2, "frequency_cm-1": 33, "speed_km_per_s": 4.3, "lifetime_ps": 17, "percent_of_heat": 2.1}], "heat_capacity_weighted_anharmonic_linewidth_percent_of_frequency": 4.8, "that_linewidth_without_four_phonon_scattering_percent": 2.8, "cubic_forces_at_classical_thermal_displacements_percent_of_harmonic": 23, "four_phonon_percent_of_heat_carrying_phonons_scattering": 22, "tunnelling_percent_of_conductivity": 21}, "ground_state": {"method": "r²SCAN", "program": "dft", "energy_above_hull_meV_per_atom": 0, "magnetic_order": "none"}, "notes_on_the_results": {"notes": ["The direction of the lowest principal value lies 5° from the normal to a and b.", "The conductivity would be 35% higher without four-phonon scattering, and unchanged in the relaxation-time approximation.", "Our own correction for the longest sound waves, which phono3py's mesh samples poorly, gives 12% of the conductivity.", "The grains' walls are taken to scatter every phonon. The conductivity in grains includes 0.53 W/(m K) of tunnelling, which was calculated again with the walls' scattering added to the modes' widths. The values by axis within one grain include tunnelling.", "Tunnelling isn't calculated again for the mean values without four-phonon scattering and with one isotope of each element, but is held at 0.53 W/(m K).", "By the fitted force constants, the lowest optical mode at Γ is 110 cm⁻¹, with 84% of its kinetic energy on Na (63% on Na1 and 15% on Na3); and the lowest mode of the waves that double the cell, at q = (0, 0, 1/2), is 67 cm⁻¹, moving the atoms mostly along b, with 45% of its kinetic energy on Sb, 26% on O, 18% on Sc and 11% on Na. A mode can be low because its atoms are heavy, so these shares needn't show which atom is held most loosely.", "At 600 K its phonons are strongly damped. Heat then also shifts their frequencies, which is left out, and can change the value by a third or more.", "A separate calculation of its harmonic spectrum, by frozen waves, found no imaginary mode at its own wavevectors."]}, "run_times": {"this_property": ["Drawing of randomly displaced supercells: 2 s on 4 vCPUs (Intel Xeon).", "r²SCAN single point, 38 runs: from 6 s (60 atoms, 9 k-points) to 21 s (60 atoms, 2×2×2 k-mesh) on 16 vCPUs, summing to 6.6 min.", "r²SCAN single point, 108 runs: from 8 s (36 atoms, 6 k-points) to 46 s (60 atoms, 6 k-points) on 4 vCPUs, summing to 41 min.", "r²SCAN DFPT permittivity and Born charges with their ground state (12 atoms, 4×4×4 k-mesh, further k-points of its own for the field's response): 10 s on 16 vCPUs (AMD EPYC).", "phono3py and FourPhonon, phonon Boltzmann transport with three-phonon scattering and randomly sampled four-phonon processes, after a fit of force constants to given forces (12 atoms, 810 three-phonon q-points): 9.4 min on 16 vCPUs (AMD EPYC).", "Together these used 7.0 vCPU-hours."]}}